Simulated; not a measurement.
{"formula": "ZnAlF5·2H2O", "space_group": "Imma", "property": "refractive index and optical absorption", "method": {"name": "r²SCAN by independent particles, moved to HSE06's gap, without excitons, local fields, phonons or spin–orbit coupling", "program": "dft", "known_error": "In our tests on 54 crystals with direct gaps over 1.2 eV, it missed the refractive index measured below the gap by 3% on average, while Abbe numbers were about a quarter too high, and absorption near the edge was often only half the measured."}, "notes": ["The onsets share the error of HSE06's gap. In our tests on 19 crystals other than halides to which it gave over 6 eV, HSE06 missed the measured gap, mostly an edge of absorption, by 0.65 eV on average, and was usually too narrow.", "The remaining notes are on the crystal's structure and ground state.", "The gap in r²SCAN is typically 20 to 30% too narrow, by our tests."], "values": {"refractive_index_at_long_wavelengths": 1.43, "electronic_permittivity": 2.03, "refractive_index_at_589_nm": 1.43, "refractive_index_at_589_nm_by_polarisation": {"along a": 1.45, "along b": 1.41, "along c": 1.43}, "birefringence_at_long_wavelengths": 0.038, "birefringence_at_589_nm": 0.039, "abbe_number": 110, "onset_of_direct_absorption_at_1_per_μm_eV": 7.89, "onset_above_band_gap_eV": 0.31, "onset_of_direct_absorption_at_10_per_μm_eV": 9.48, "direct_absorption_at_589_nm_per_μm": 0, "efficiency_of_an_ideal_solar_cell_0.5_μm_thick_by_direct_absorption_percent": 0.0}, "structure": {"cell": {"a": 7.183, "b": 10.399, "c": 6.44}, "sites": [["Zn", "4a", 0, 0, 0], ["Al", "4c", 0.25, 0.25, 0.25], ["O", "8h", 0, 0.0687, 0.7067], ["H", "16j", 0.1082, 0.0905, 0.6231], ["F", "4e", 0, 0.25, 0.3131], ["F", "16j", 0.2131, 0.1277, 0.0571]], "relaxed_in": "r²SCAN", "starting_structure": "a calculated one from the Materials Project"}, "ground_state": {"method": "r²SCAN", "program": "dft", "energy_above_hull_meV_per_atom": 0, "magnetic_order": "none"}, "notes_on_the_results": {"notes": ["Every transition is moved up by 1.41 eV, which makes the least direct gap 7.82 eV, as in HSE06. The band gap in HSE06 is 7.59 eV, and without phonons nothing is absorbed between the two.", "The transition across r²SCAN's least direct gap, at Γ, is weak: its Kane energy 2|p|²/m is 0.98 eV, as a mean over polarisations (0.00 along a, 2.3 along b and 0.61 along c). That is summed over the 2 transitions within about 0.03 eV of the lowest. The first transition at that point whose mean Kane energy is 1 eV or more lies 1.32 eV higher.", "Some polarisation reaches 1 per μm at 7.83 eV, and at 8.90 eV all of them do, a spread of 1.07 eV. By axis, it is first reached at 8.90 eV along a, 7.83 eV along b and 8.07 eV along c.", "Up to 15 eV, the mean ε₂, smoothed, has a peak of 1.5 at 14.3 eV."]}, "run_times": {"this_property": ["HSE06 single point with band energies (26 atoms, 3×3×3 k-mesh, bands at 6 k-points): 27 s on 16 vCPUs (AMD EPYC).", "r²SCAN single point with independent-particle optics, 2 runs (26 atoms, 72 k-points): 13 s (1 k-point for the optics, 45 empty bands) and 2.6 min (65 empty bands) on 4 vCPUs (AMD EPYC).", "Together these used 19 vCPU-minutes."]}}